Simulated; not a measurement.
{"step": "Mo(PF3)3* → Mo(PF3)2* + PF3*", "face": "tetragonal MoSi₂(110)", "about": "Part of a network of reactions for the thermal atomic layer deposition of MoSi2 on itself. The slab was cut from the crystal at rev-vdW-DF2's lattice (a = 3.215, c = 7.867 Å), and is 6.8 Å thick, with its lowest 50% of atoms held and Mo and Si outermost. In rev-vdW-DF2 its surface energy is 8% above that of the lowest face that was tried, (112), at chemical potentials midway between those of the film's equilibria with its two neighbouring solids. In rev-vdW-DF2's tests of this slab with Cl, CO and an adatom, a finer k-mesh than the energies' moved an energy of adsorption by up to 0.005 eV (0.2%), a wider cell (where the site was the same) by 0.007 eV (0.3%), and more held layers by 0.04 eV (2.1%), where the percentages are of those energies' mean size. The film is taken to be this form of the crystal, though it may grow in another, or be amorphous.", "method": "Plane-wave PAW DFT in our DFT code. rev-vdW-DF2 made the structures and vibrations, from starts that learned potentials proposed, and r²SCAN+rVV10, optB88-vdW and RPBE are single points on those structures. optB88-vdW is close kin to rev-vdW-DF2, so their agreement shows little, and RPBE has no dispersion, so it binds large fragments too weakly. A star marks what is adsorbed. Each fragment is alone in its cell on a clean face, where a film that grows is crowded and rough. Energies are electronic, with no zero-point energy unless they say so. The slab is Mo36Si72, with its lowest 54 atoms held, in a cell of 1.61 nm² by 25 Å, with a dipole correction. Its k-mesh is 2×2 shifted for structures and 3×3 shifted for energies, which are extrapolated from a Gaussian smearing of 0.2 eV. Each energy had a search for lower electronic states. rev-vdW-DF2's also tested for a magnet, and the other methods have spin only where it found one. Wavenumbers are with the slab held still, so by the reduced mass the stretch of a bond to one of its atoms is too low, by up to about half where that atom is much the lighter. Reactants and products are each at their lowest found, and apart, from runs that aren't among those timed here. Atoms count as bonded within 1.22 times the sum of their covalent radii plus 0.1 Å, and hollows of different stacking aren't told apart.", "search": "The learned potential PET-MAD began 18 scans and 40 guesses with the bonds half made, and refined the lowest, which it also tried at 24 other places. DFT tried 1 of the lowest paths, and a lower one may exist. Moves between sites and conformers are taken to be faster than the step. One calculator jumped between all these structures, which is the likely cause of any warning on its trajectory's energy.", "known_errors": ["Against 15 barriers of small molecules on Ru, Rh, Ir and NiAl, derived from measurements (three are those of functionals that match molecular beams, one of them RPBE), the mean absolute error was 0.41 eV (46% of the mean size) in rev-vdW-DF2, 0.50 (55%) in r²SCAN+rVV10, 0.35 (39%) in optB88-vdW and 0.16 (18%) in RPBE. On average rev-vdW-DF2 put the 7 from the gas 0.56 eV (77%) too low, the 5 splittings on the surface 0.29 eV (31%) too low and the 3 recombinations 0.28 eV (22%) too high. In rev-vdW-DF2, 29 differences between them of over 0.2 eV (0.87 on average) were 58% off, and 86% had the right sign. So rev-vdW-DF2 missed our pass mark (0.2 eV and 25%, with differences under 50% off and 85% right in sign). RPBE met it. Trends between faces are barely tested. No measured case had a halogen, a precursor or a large ligand, or was on Mo or a silicide.", "In all 26 whole reactions that were checked against tabulated enthalpies (of metal halides, carbonyls and RuO₄), all four methods put the way from the gaseous precursor to the film too far uphill, by a mean 1.6 to 1.9 eV a molecule (47% to 57% of the mean size). Their spread doesn't show this error, and how it's shared among the steps is unknown.", "A random 162 steps were searched again on PET-MAD alone, about three times as hard and from another seed. In rev-vdW-DF2 its top was over 0.1 eV lower (about 14% of a typical barrier) in 24, and that much higher in 11. Only 10 of the lower ones were converged saddles that lead to the products, and those were at most 0.5 eV lower.", "As a test of the program alone, VASP made r²SCAN+rVV10 single points on the same structures for 1099 steps of smaller fragments without spin. Its barriers differed from our DFT code's by a mean 0.004 eV (0.6% of their mean size), and by at most 0.03."], "outcome": "On the lowest proposed path DFT found no saddle, and its products relaxed straight back to the reactants. The path may rise further, so the barrier is a lower bound for it. The top is no stationary point: DFT relaxed it with its reacting coordinates held where PET-MAD's path was highest, and with springs on any other bond within the adsorbate that was about to part.", "top_above_the_reactants_eV": {"rev-vdW-DF2": 0.11, "r²SCAN+rVV10": 0.14, "optB88-vdW": 0.13, "RPBE": 0.03, "range": "0.11 eV, 107% of their mean size (0.03 eV without RPBE)"}, "reaction_energy_eV": {"rev-vdW-DF2": 0.14, "r²SCAN+rVV10": 0.24, "optB88-vdW": 0.12, "RPBE": -0.04, "range": "0.28 eV, 207% of their mean size (0.12 eV without RPBE)", "signs": "differ, but only by RPBE's"}, "rates": {"about": "By transition-state theory, at kT/h over the highest in free energy of the top and the two sides, with no tunnelling, diffusion or count of equivalent paths. Where two fragments meet, a constant is per site, and is to be multiplied by both coverages. The adsorbate's atoms vibrate harmonically on a rigid slab, with imaginary modes and those under 50 cm⁻¹ raised to that, which understates the entropy of what is loosely bound.", "°C": [200, 300, 400], "forward": {"rev-vdW-DF2_zero_point_change_to_the_top_eV": 0.0, "rev-vdW-DF2_prefactor_over_the_top_at_300_°C_per_s": "4.5e+12", "log10_rate_constant_per_s": {"rev-vdW-DF2": [11.5, 11.7, 11.8], "r²SCAN+rVV10": [10.9, 11.5, 11.7], "optB88-vdW": [11.3, 11.5, 11.7], "RPBE": [12.4, 12.5, 12.5], "range": [1.5, 1.0, 0.8], "range_without_RPBE": [0.6, 0.2, 0.1]}}, "backward": {"rev-vdW-DF2_zero_point_change_to_the_top_eV": 0.0, "rev-vdW-DF2_prefactor_over_the_top_at_300_°C_per_s": "1.5e+12", "log10_rate_constant_per_s": {"rev-vdW-DF2": [12.5, 12.5, 12.4], "r²SCAN+rVV10": [13.0, 13.1, 13.0], "optB88-vdW": [12.1, 12.1, 12.1], "RPBE": [11.5, 11.6, 11.7], "range": [1.5, 1.5, 1.3], "range_without_RPBE": [0.9, 1.0, 0.9]}}}, "in_rev-vdW-DF2": {"apart": {"Mo(PF3)3*": "Mo to 2 Mo and 2 Si; P to 1 Mo (×2)", "Mo(PF3)2*": "Mo to 2 Mo and 2 Si; P to 1 Mo", "PF3*": "P to 1 Mo"}, "along_the_path": {"before": {"eV_against_the_top_on_the_structures_mesh": -0.11, "parting_Mo1–F9_Å": 2.51, "bonded": "Mo to 2 Mo and 2 Si; P to 1 Mo (×2)"}, "top": {"eV_against_the_top_on_the_structures_mesh": 0.0, "parting_Mo1–F9_Å": 3.42, "bonded": "Mo to 2 Mo and 2 Si; P to 1 Mo (×2)"}}, "at_the_top": {"bonds_to_the_slab_Å": {"Mo1–Si(s)": [2.36, 2.36], "Mo1–Mo(s)": [2.5, 3.23], "P3–Mo(s)": [2.31], "P7–Mo(s)": [2.35]}, "own_bonds_Å": {"Mo1–P3": 2.88, "F2–P3": 1.63, "P3–F4": 1.59, "P3–F5": 1.61, "F6–P7": 1.59, "P7–F8": 1.59, "P7–F9": 1.6, "Mo1–P11": 2.39, "F10–P11": 1.6, "P11–F12": 1.59, "P11–F13": 1.58}, "bader_charge_e": -0.69, "bader_charges_e": {"Mo1": 0.22, "F2": -0.8, "P3": 1.99, "F4": -0.8, "F5": -0.8, "F6": -0.81, "P7": 2.16, "F8": -0.8, "F9": -0.81, "F10": -0.79, "P11": 2.16, "F12": -0.81, "F13": -0.81}, "work_function_eV": {"clean": 4.45, "with_it": 5.05}, "d_band_centre_of_the_bonded_atoms_when_clean_eV": -0.11, "largest_move_of_a_slab_atom_Å": 0.27, "wavenumbers_cm-1": "15 25 38 40 48 51 52 59 64 102 145 149 184 195 197 200 202 203 207 217 254 326 335 341 347 349 351 468 471 482 695 726 752 770 774 781 788 797 807", "structure_Å": "Mo1 0.00 0.00 1.76; F2 2.03 -1.15 3.20; P3 2.83 -0.04 2.32; F4 4.19 -0.18 3.13; F5 2.26 1.21 3.18; F6 -0.15 5.44 2.98; P7 0.50 4.16 2.28; F8 1.87 4.20 3.07; F9 -0.22 3.09 3.22; F10 -1.61 0.16 4.74; P11 -1.92 0.00 3.18; F12 -3.04 1.12 3.12; F13 -2.86 -1.26 3.33; Si(s) 0.56 1.46 -0.01; Si(s) 0.48 -1.65 0.14; Mo(s) -1.75 -0.09 -0.02; Mo(s) 2.72 -0.05 0.01; Mo(s) 0.46 3.95 -0.06"}}, "notes": ["Whatever has over nine atoms other than H is in a wider cell than the rest. Each energy is taken against its own cell's clean slab.", "In rev-vdW-DF2, r²SCAN+rVV10 the top lies below the reactants or the products, so the barrier is only the rise to the higher of those."], "notes_on_the_results": {"doubts": ["Mo(PF3)3* has a ligand that touches its Mo only by another atom than the usual P, which is 3.66 Å away.", "Mo(PF3)2* has a ligand that touches its Mo only by another atom than the usual P, which is 3.63 Å away."]}, "run_times": ["a search for a fragment's poses with the learned potential PET-MAD (121 atoms): 2,031 s on 16 vCPUs (Intel Xeon).", "a search for a step's saddles with the learned potential PET-MAD (121 atoms): 2,057 s on 16 vCPUs (AMD EPYC).", "rev-vdW-DF2 search for a saddle and its ends in our DFT code, with the learned potential PET-MAD choosing the steps (121 atoms): 752 s on 16 vCPUs (AMD EPYC).", "rev-vdW-DF2 relaxation of a slab in our DFT code (108 atoms): 53 s on 16 vCPUs (Intel Xeon).", "rev-vdW-DF2 single point on a slab in our DFT code, with a search for lower electronic states, 3 runs (108 to 121 atoms): 39 to 999 s each on 16 vCPUs (AMD EPYC, Intel Xeon).", "r²SCAN+rVV10 single point on a slab in our DFT code, with a search for lower electronic states, 2 runs (108 to 121 atoms): 530 to 594 s each on 16 vCPUs (Intel Xeon).", "optB88-vdW single point on a slab in our DFT code, with a search for lower electronic states, 2 runs (108 to 121 atoms): 74 to 76 s each on 16 vCPUs (AMD EPYC).", "RPBE single point on a slab in our DFT code, with a search for lower electronic states, 2 runs (108 to 121 atoms): 95 to 100 s each on 16 vCPUs (AMD EPYC, Intel Xeon).", "rev-vdW-DF2 force constants of an adsorbate by finite differences in our DFT code, 3 runs (121 atoms): 560 to 764 s each on 16 vCPUs (AMD EPYC, Intel Xeon)."]}